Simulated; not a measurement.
{"formula": "Y3Pd2Zn4", "space_group": "C2/m", "property": "relaxed structure and formation energy", "method": {"name": "r²SCAN", "program": "dft", "known_error": "On alloys and other crystals with few anions or none in our tests, it missed measured formation enthalpies by 0.05 eV per atom and volumes by 1.5% on average. Its competing phases and elements may have used any of our builds. Put on one zero, their energies agreed within 0.13 meV per atom in nine of ten, but about one magnetic run in fifty ended in another state."}, "notes": ["A learned potential took the relaxation's first steps, and DFT finished it. No distortion of lower symmetry was looked for, except any that an order of spins or orbitals brings, so the crystal may be unstable against one.", "The hull is built from a list of measured and predicted phases of these elements, in the same method. Most of those were relaxed by a learned potential and then loosely by DFT, which in a few left the potential's cell as it was.", "In our tests the cohesive energies of 22 transition metals missed by 0.4 eV per atom on average, and a compound carries its elements' errors in proportion.", "The states at the Fermi level are averaged over about 0.1 eV.", "A label such as Y1 counts that element's sites, in the structure's order.", "The formation energy is relative to hcp Y (ferromagnetic in r²SCAN, unlike the real metal; the moments lower that metal by about 40 meV per Y atom), fcc Pd (ferromagnetic in r²SCAN, unlike the real metal; the moments lower that metal by about 10 meV per Pd atom) and hcp Zn.", "Our list of phases has no other structure of this formula, so none was compared."], "values": {"formation_energy_eV_per_atom": -0.62, "energy_above_hull_meV_per_atom": 44, "cohesive_energy_eV_per_atom": 3.56, "band_gap_eV": 0.0, "states_at_fermi_level_per_eV_per_atom": 0.66, "unenhanced_sommerfeld_coefficient_mJ_per_K2_per_mol_of_atoms": 1.55, "density_g_per_cm3": 6.89, "volume_Å3_per_atom": 19.84, "magnetic_order": "none", "dimensions_of_bonding": 3, "is_polar": false, "nearest_neighbours_Å": {"Zn–Zn": 2.5, "Pd–Zn": 2.57, "Y–Pd": 3.0}, "neighbours": {"Y1": "4 Pd at 3.00 Å, 8 Zn (2 at 3.03, 4 at 3.10 and 2 at 3.16 Å) and 2 Y at 3.47 Å", "Y2": "4 Pd (1 at 3.01, 2 at 3.08 and 1 at 3.28 Å), 8 Zn at 3.10 to 3.19 Å and 2 Y at 3.47 and 3.62 Å", "Pd": "3 Zn (2 at 2.57 and 1 at 2.61 Å) and 6 Y at 3.00 to 3.28 Å", "Zn1": "1 Zn at 2.50 Å, 2 Pd at 2.57 Å and 6 Y (1 at 3.03, 2 at 3.10 and 3 at 3.11 Å)", "Zn2": "2 Zn at 2.52 Å, 1 Pd at 2.61 Å and 6 Y at 3.10 to 3.19 Å"}, "lowest_mixture_of_other_formulas": [{"formula": "YPdZn", "space_group": "Pnma", "share_of_atoms": 0.667, "formation_energy_eV_per_atom": -0.771, "structure_is_from": "the Materials Project"}, {"formula": "YZn2", "space_group": "Imma", "share_of_atoms": 0.333, "formation_energy_eV_per_atom": -0.453, "structure_is_by_analogy": true}], "energy_above_that_mixture_meV_per_atom": 44}, "structure": {"cell": {"a": 10.577, "b": 4.389, "c": 8.411, "beta": 113.88}, "sites": [["Y", "2a", 0, 0, 0], ["Y", "4i", 0.3208, 0, 0.3472], ["Pd", "4i", 0.4011, 0, 0.734], ["Zn", "4i", 0.0365, 0, 0.376], ["Zn", "4i", 0.2799, 0, 0.9497]], "relaxed_in": "r²SCAN", "before_relaxation": {"source": "a calculated one from the Alexandria database", "space_group": "C2/m", "cell": {"a": 10.637, "b": 4.438, "c": 8.482, "beta": 114.76}, "sites": [["Y", "2a", 0, 0, 0], ["Y", "4i", 0.3194, 0, 0.3518], ["Pd", "4i", 0.4037, 0, 0.7364], ["Zn", "4i", 0.0316, 0, 0.3718], ["Zn", "4i", 0.2806, 0, 0.9495]]}}, "notes_on_the_results": {"notes": ["No lower state came from starting with parallel or opposed spins."]}, "run_times": {"relaxation_and_ground_state": ["The learned potential PET-MAD, first guess at the structure, which DFT may not use (9 atoms): 12 s on 4 vCPUs (AMD EPYC).", "r²SCAN single point, 3 runs (9 atoms): from 16 s (240 k-points, light settings) to 26 s (60 k-points, spin-polarised) on 4 vCPUs (Intel Xeon), summing to 61 s.", "r²SCAN single point, 9 runs: from 6 s (9 atoms, 192 k-points, spin-polarised, light settings) to 19 s (18 atoms, 120 k-points, spin-polarised, light settings) on 16 vCPUs, summing to 92 s.", "r²SCAN relaxation, 2 runs (9 atoms): 8 s (240 k-points, 6 steps) and 16 s (576 k-points, 5 steps) on 16 vCPUs (AMD EPYC).", "r²SCAN single point with band energies (9 atoms, 240 k-points, bands at 386 k-points): 13 s on 16 vCPUs (Intel Xeon).", "Together these used 39 vCPU-minutes."]}}